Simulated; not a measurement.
{"formula": "NaHSO4·H2O", "space_group": "Cc", "property": "refractive index and optical absorption", "method": {"name": "r²SCAN by independent particles, moved to HSE06's gap, without excitons, local fields, phonons or spin–orbit coupling", "program": "dft", "known_error": "In our tests on 54 crystals with direct gaps over 1.2 eV, it missed the refractive index measured below the gap by 3% on average, while Abbe numbers were about a quarter too high, and absorption near the edge was often only half the measured."}, "notes": ["The onsets share the error of HSE06's gap. In our tests on 19 crystals other than halides to which it gave over 6 eV, HSE06 missed the measured gap, mostly an edge of absorption, by 0.65 eV on average, and was usually too narrow.", "The remaining notes are on the crystal's structure and ground state.", "The gap in r²SCAN is typically 20 to 30% too narrow, by our tests."], "values": {"refractive_index_at_long_wavelengths": 1.49, "electronic_permittivity": 2.22, "refractive_index_at_589_nm": 1.5, "refractive_index_at_589_nm_by_polarisation": {"at 45° from c": 1.47, "along b": 1.51, "at 18° from a": 1.51}, "birefringence_at_long_wavelengths": 0.04, "birefringence_at_589_nm": 0.041, "abbe_number": 86, "onset_of_direct_absorption_at_1_per_μm_eV": 8.25, "onset_above_band_gap_eV": 0.79, "onset_of_direct_absorption_at_10_per_μm_eV": 9.59, "direct_absorption_at_589_nm_per_μm": 0, "efficiency_of_an_ideal_solar_cell_0.5_μm_thick_by_direct_absorption_percent": 0.0}, "measured": ["Measured: refractive index 1.43 (at 589 nm, least principal value, 298 K).", "Measured: refractive index 1.47 (at 589 nm, greatest principal value, 298 K)."], "structure": {"cell": {"a": 7.78, "b": 7.724, "c": 7.972, "beta": 117.27}, "sites": [["Na", "4a", 0, 0.0269, 0], ["H", "4a", 0.0531, 0.2599, 0.2955], ["H", "4a", 0.342, 0.3016, 0.7125], ["H", "4a", 0.3827, 0.0402, 0.4963], ["S", "4a", 0.0174, 0.3818, 0.7487], ["O", "4a", 0.0895, 0.2417, 0.6767], ["O", "4a", 0.1592, 0.4815, 0.3383], ["O", "4a", 0.3399, 0.0321, 0.0749], ["O", "4a", 0.4291, 0.1797, 0.3651], ["O", "4a", 0.4729, 0.3433, 0.7513]], "relaxed_in": "r²SCAN", "starting_structure": "a measured one from the Crystallography Open Database"}, "ground_state": {"method": "r²SCAN", "program": "dft", "energy_above_hull_meV_per_atom": 0, "magnetic_order": "none"}, "notes_on_the_results": {"notes": ["Every transition is moved up by 1.22 eV, which makes the least direct gap 7.46 eV, as in HSE06. That is also its band gap.", "The transition across r²SCAN's least direct gap, at Γ, is weak: its Kane energy 2|p|²/m is 0.01 eV, as a mean over polarisations. The first transition at that point whose mean Kane energy is 1 eV or more lies 1.95 eV higher.", "Direct absorption that is under 1 per μm, but can still matter in a thick piece, begins at the least direct gap of 7.46 eV.", "Some polarisation reaches 1 per μm at 8.20 eV, and at 8.84 eV all of them do, a spread of 0.65 eV. The first polarisation lies at 13° from c and the last perpendicular to the bc plane, 78° apart.", "Up to 14 eV, the mean ε₂, smoothed, has a peak of 3.1 at 11.1 eV."]}, "run_times": {"this_property": ["HSE06 single point with band energies (20 atoms, 30 k-points, bands at 5 k-points): 29 s on 16 vCPUs (AMD EPYC).", "r²SCAN single point with independent-particle optics, 2 runs (20 atoms, 100 k-points): 30 s (1 k-point for the optics, 37 empty bands) and 3.7 min (54 empty bands) on 4 vCPUs (AMD EPYC).", "Together these used 25 vCPU-minutes."]}}